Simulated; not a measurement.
{"formula": "K2Y4Sn2S11", "space_group": "P4/ncc", "property": "Mössbauer parameters", "of": {"nucleus": "119Sn"}, "method": {"name": "r²SCAN+rVV10", "program": "dft", "known_error": "In our tests its isomer shifts missed 27 measured ones by 0.12 mm/s on average, and its splittings were typically a quarter off, and too large for tin(II)."}, "notes": ["The parameters are for atoms at rest. Velocities are for the γ ray of 23.87 keV. The splitting has the sign of eQVzz, for the excited level's tabulated quadrupole moment Q of −132 mb (Stone, IAEA, INDC(NDS)-0833, 2021).", "The isomer shift is against CaSnO₃ or SnO₂, from the density at the nucleus by a straight line that is fitted to the measured shifts of 27 sites. How well it ranks similar crystals hasn't been tested.", "Spin–orbit coupling is left out, which can move the gradients at and beside Sn. In our tests it moved some heavy elements' by next to nothing, and Bi's in Bi₂Se₃ by over half.", "The remaining notes are on the crystal's structure and ground state.", "The gap in r²SCAN+rVV10 is typically 20 to 30% too narrow, by our tests."], "values": {"sites": {"Sn": {"isomer_shift_mm_per_s": 1.32, "quadrupole_splitting_mm_per_s": -0.65, "Vzz_1e21_V_per_m2": 7.39, "asymmetry": 0.62, "Vzz_axis": "at right angles to c"}}}, "structure": {"origin_choice": 2, "cell": {"a": 8.599, "c": 28.007}, "sites": [["K", "4c", 0.25, 0.25, 0.1261], ["K", "4c", 0.25, 0.25, 0.3038], ["Y", "16g", 0.0514, 0.644, 0.0549], ["Sn", "8e", 0.75, 0.25, 0.1907], ["S", "4c", 0.25, 0.25, 0.4413], ["S", "8f", 0.1015, 0.8985, 0.25], ["S", "16g", 0.0573, 0.6461, 0.9547], ["S", "16g", 0.0727, 0.5878, 0.1487]], "relaxed_in": "r²SCAN+rVV10", "starting_structure": "a calculated one from the Materials Project"}, "ground_state": {"method": "r²SCAN+rVV10", "program": "dft", "energy_above_hull_meV_per_atom": 21, "magnetic_order": "none"}, "notes_on_the_results": {"notes": ["By Löwdin's projections, Sn's valence shell holds 1.16 s and 1.95 p electrons, of which the p orbital along the axis of Vzz holds 0.64 electrons, and the two across it 0.66 each on average. These counts move charge from anions to cations, so they compare only between sites with like neighbours, and to about 0.03 electron. In our tests an imbalance of under 0.2 electron followed the gradient poorly. In a few test crystals an s electron was worth about +3.6 mm/s of shift, and a p electron −0.4."]}, "run_times": {"this_property": ["r²SCAN+rVV10 single point with electric field gradients (76 atoms, 18 k-points): 67 s on 16 vCPUs (Intel Xeon).", "r²SCAN+rVV10 single point (76 atoms, 18 k-points): 3.2 min on 16 vCPUs (Intel Xeon).", "Together these used 69 vCPU-minutes."]}}